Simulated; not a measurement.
{"material": "amorphous Zr₀.₆Hf₀.₄O₂ on GaAs", "family": "amorphous insulators on silicon, germanium and other cubic channels", "design": {"channel": "GaAs", "host": "Zr", "guest": "Hf", "share": 0.4, "nitrogen": 0}, "what": "one cell of amorphous Zr₀.₆Hf₀.₄O₂", "formula": "Hf13Zr20O66", "method": "Quenched from the melt with the learned potential PET-MAD, which also gave the vibrations, and relaxed with its cell in r²SCAN (our DFT code). The gap with vibrations is from one snapshot, so its difference from the gap at rest is noisy. A gap is at Γ. It passes over one filled level for every 20 anions, and up to as many empty ones that are spread over fewer than ten atoms. The optical permittivity is from r²SCAN in VASP.", "check_against_measurements": {"summary": "This method failed its check, against internal photoemission from one group on 12 channels and photoemission from seven groups on silicon. Between channels, a change in the insulator's conduction edge over the channel's valence edge was 0.68 eV off (root mean square), where 0.5 was allowed and predicting no change gives 0.70. A change of insulator was 0.69 eV off for electrons, against 0.64, and 0.87 for holes, against 0.92. Without silica, both were about twice as far off as predicting no change. Against internal photoemission, the conduction edges of insulators other than silica lay 0.5 eV too low on silicon, on average, and 0.5 eV too high on germanium. Barriers for holes were 0.7 eV too high on average, and Al₂O₃'s and HfO₂'s on silicon 0.9 to 2.3 eV too high. Nine of the alloy channels weren't compared, SiGe among them. The channel's gap, which the barrier for electrons subtracts, is unchecked, as are the density, the permittivity and the bonds.", "properties": {}}, "caveats": ["By our own rule, a cell is partly crystallised if its cations' strongest Bragg peak is over half a perfect crystal's. Glassy ones have 0.15 to 0.4 of it, and some lie between.", "The hybrid's gaps of these glasses can miss those of real films by about 2 eV either way. Silica's is 9.9 eV against a measured 8.9 (Afanas'ev and Stesmans, 2000)."], "quench_ps": 13.8, "partly_crystallised": false, "density_g_cm3": 6.915, "optical_permittivity_zz": 4.548, "gap_ev": {"r2scan": 4.239, "hse06": 5.331, "dielectric_dependent_pbe0": 5.812, "dielectric_dependent_pbe0_with_vibrations": 5.534}, "cations": {"Hf": {"anions_around": 6.846, "median_bond_angstrom": 2.122}, "Zr": {"anions_around": 6.6, "median_bond_angstrom": 2.137}}, "largest_force_left_ev_angstrom": 0.038, "structure_from_learned_potential": {"lattice_angstrom": [[10.775, 0.0, 0.0], [0.0, 10.775, 0.0], [0.0, 0.0, 10.775]], "sites_fractional": [["O", 0.0583, 0.0088, 0.8294], ["O", 0.2771, 0.4945, 0.1441], ["O", 0.7949, 0.9951, 0.2865], ["Hf", 0.751, 0.5953, 0.1256], ["Hf", 0.7117, 0.8311, 0.3392], ["O", 0.8834, 0.1814, 0.8207], ["Zr", 0.2067, 0.026, 0.7038], ["Hf", 0.4395, 0.0437, 0.422], ["O", 0.4308, 0.4103, 0.3229], ["O", 0.4455, 0.3168, 0.1023], ["Zr", 0.1075, 0.4797, 0.5115], ["O", 0.7642, 0.4567, 0.2767], ["O", 0.7223, 0.3856, 0.8633], ["Hf", 0.8989, 0.0192, 0.13], ["O", 0.6596, 0.7846, 0.5323], ["O", 0.2332, 0.5351, 0.922], ["O", 0.021, 0.6587, 0.9555], ["Zr", 0.2868, 0.7915, 0.5158], ["O", 0.8977, 0.86, 0.036], ["O", 0.0402, 0.3778, 0.8782], ["Hf", 0.0867, 0.699, 0.7845], ["Zr", 0.001, 0.7155, 0.3438], ["O", 0.6074, 0.6597, 0.3256], ["O", 0.7224, 0.2651, 0.136], ["O", 0.2475, 0.3695, 0.6099], ["O", 0.5221, 0.8996, 0.3264], ["O", 0.8316, 0.2402, 0.3931], ["O", 0.9548, 0.8157, 0.7148], ["Zr", 0.0957, 0.5072, 0.055], ["O", 0.9243, 0.1956, 0.0563], ["Zr", 0.69, 0.8453, 0.9629], ["O", 0.446, 0.7394, 0.6148], ["Hf", 0.8162, 0.437, 0.47], ["O", 0.7398, 0.3246, 0.6375], ["Hf", 0.8861, 0.4017, 0.7638], ["Zr", 0.4106, 0.5029, 0.0182], ["Zr", 0.5547, 0.8891, 0.6652], ["O", 0.3725, 0.9745, 0.5992], ["O", 0.4689, 0.997, 0.0509], ["Zr", 0.828, 0.7128, 0.6183], ["O", 0.5611, 0.2021, 0.8793], ["O", 0.0864, 0.6562, 0.1833], ["Zr", 0.4602, 0.7487, 0.2303], ["Zr", 0.9014, 0.0055, 0.7227], ["Hf", 0.4054, 0.1599, 0.9911], ["Zr", 0.0741, 0.1748, 0.9263], ["O", 0.1947, 0.8246, 0.6745], ["O", 0.1973, 0.802, 0.9119], ["O", 0.1629, 0.2028, 0.7489], ["O", 0.5011, 0.2342, 0.611], ["O", 0.3182, 0.0304, 0.8642], ["O", 0.2939, 0.1425, 0.1604], ["O", 0.5227, 0.8456, 0.8521], ["O", 0.5602, 0.1745, 0.3478], ["O", 0.2191, 0.4031, 0.3894], ["O", 0.7103, 0.5621, 0.5828], ["Zr", 0.597, 0.3553, 0.2499], ["Hf", 0.2787, 0.3247, 0.229], ["O", 0.88, 0.8458, 0.4567], ["O", 0.5913, 0.0222, 0.5369], ["Zr", 0.6733, 0.1952, 0.5046], ["O", 0.034, 0.8863, 0.26], ["O", 0.982, 0.4395, 0.3593], ["O", 0.0273, 0.1237, 0.2864], ["O", 0.245, 0.2643, 0.9529], ["O", 0.1469, 0.5508, 0.6944], ["O", 0.385, 0.6794, 0.3879], ["O", 0.9632, 0.3821, 0.594], ["O", 0.7369, 0.672, 0.9557], ["O", 0.1472, 0.6729, 0.4602], ["O", 0.6432, 0.7988, 0.1443], ["O", 0.902, 0.5852, 0.7456], ["O", 0.0977, 0.3411, 0.1564], ["O", 0.4242, 0.6962, 0.0463], ["O", 0.0476, 0.0246, 0.5783], ["O", 0.5832, 0.5108, 0.1155], ["O", 0.4196, 0.4143, 0.845], ["Hf", 0.2238, 0.3905, 0.794], ["Zr", 0.7387, 0.2136, 0.9597], ["O", 0.9203, 0.6102, 0.4922], ["O", 0.7337, 0.9002, 0.7533], ["O", 0.8159, 0.0803, 0.5726], ["O", 0.2756, 0.932, 0.385], ["Zr", 0.5437, 0.6159, 0.5029], ["O", 0.3171, 0.1845, 0.4025], ["Zr", 0.5685, 0.3558, 0.7401], ["Hf", 0.1876, 0.0154, 0.2365], ["Zr", 0.9311, 0.0433, 0.4288], ["Hf", 0.3669, 0.8684, 0.9645], ["O", 0.4745, 0.4752, 0.6064], ["O", 0.8339, 0.7075, 0.2564], ["O", 0.2695, 0.8647, 0.1413], ["O", 0.9003, 0.4766, 0.0895], ["Hf", 0.386, 0.3416, 0.4928], ["O", 0.0867, 0.0188, 0.0662], ["O", 0.7468, 0.03, 0.0055], ["Zr", 0.0804, 0.806, 0.062], ["Zr", 0.9137, 0.328, 0.219], ["O", 0.6298, 0.3809, 0.4394]]}, "structure_after_r2scan": {"lattice_angstrom": [[10.777, 0.214, -0.292], [0.214, 10.659, 0.22], [-0.292, 0.22, 10.89]], "sites_fractional": [["O", 0.0564, 0.0109, 0.8155], ["O", 0.2725, 0.4913, 0.1299], ["O", 0.7973, 0.993, 0.2812], ["Hf", 0.744, 0.5997, 0.1261], ["Hf", 0.7122, 0.8337, 0.3333], ["O", 0.8757, 0.181, 0.8318], ["Zr", 0.1974, 0.0305, 0.6949], ["Hf", 0.4407, 0.0467, 0.4219], ["O", 0.4354, 0.4121, 0.3157], ["O", 0.4466, 0.3128, 0.1043], ["Zr", 0.1107, 0.4727, 0.5077], ["O", 0.7697, 0.4521, 0.2787], ["O", 0.7161, 0.3955, 0.861], ["Hf", 0.8998, 0.0239, 0.1323], ["O", 0.6691, 0.7839, 0.5433], ["O", 0.2168, 0.5421, 0.9089], ["O", 0.0125, 0.6653, 0.9515], ["Zr", 0.2852, 0.7911, 0.5197], ["O", 0.9017, 0.8826, 0.015], ["O", 0.0337, 0.3777, 0.8786], ["Hf", 0.0921, 0.6914, 0.7863], ["Zr", 0.0063, 0.7163, 0.3326], ["O", 0.6122, 0.6603, 0.3331], ["O", 0.7308, 0.2617, 0.1468], ["O", 0.257, 0.3648, 0.6089], ["O", 0.5256, 0.907, 0.3277], ["O", 0.8314, 0.2243, 0.4111], ["O", 0.9444, 0.8198, 0.7132], ["Zr", 0.0876, 0.5044, 0.0465], ["O", 0.9255, 0.2009, 0.0546], ["Zr", 0.6588, 0.8687, 0.9742], ["O", 0.4514, 0.7352, 0.6146], ["Hf", 0.8231, 0.4235, 0.4666], ["O", 0.7359, 0.3112, 0.6492], ["Hf", 0.8784, 0.4035, 0.7595], ["Zr", 0.4077, 0.5035, 0.0159], ["Zr", 0.5469, 0.8853, 0.6722], ["O", 0.3706, 0.9734, 0.6014], ["O", 0.4824, 0.9808, 0.0432], ["Zr", 0.8459, 0.7042, 0.5989], ["O", 0.5556, 0.2082, 0.8888], ["O", 0.0819, 0.6499, 0.1788], ["Zr", 0.4509, 0.7608, 0.2336], ["Zr", 0.8749, 0.9951, 0.7589], ["Hf", 0.4067, 0.1567, 0.9963], ["Zr", 0.073, 0.1724, 0.9191], ["O", 0.194, 0.8194, 0.6753], ["O", 0.1899, 0.8035, 0.9125], ["O", 0.1539, 0.2085, 0.7464], ["O", 0.5031, 0.2337, 0.6128], ["O", 0.3104, 0.0366, 0.87], ["O", 0.3068, 0.1336, 0.1671], ["O", 0.501, 0.8365, 0.8503], ["O", 0.5633, 0.174, 0.355], ["O", 0.2287, 0.4229, 0.3837], ["O", 0.7308, 0.551, 0.5813], ["Zr", 0.6017, 0.3516, 0.2532], ["Hf", 0.2844, 0.3241, 0.23], ["O", 0.8905, 0.84, 0.4493], ["O", 0.5904, 0.0188, 0.5446], ["Zr", 0.675, 0.1886, 0.5195], ["O", 0.0369, 0.8841, 0.2415], ["O", 0.9898, 0.4023, 0.3699], ["O", 0.0176, 0.1194, 0.2782], ["O", 0.2448, 0.264, 0.9529], ["O", 0.1472, 0.5494, 0.6839], ["O", 0.3898, 0.6858, 0.3909], ["O", 0.9643, 0.3787, 0.6034], ["O", 0.7242, 0.6939, 0.9669], ["O", 0.1515, 0.6733, 0.4576], ["O", 0.6338, 0.7991, 0.1545], ["O", 0.9159, 0.5861, 0.7424], ["O", 0.1012, 0.3381, 0.1598], ["O", 0.4204, 0.693, 0.0527], ["O", 0.0886, 0.0339, 0.5366], ["O", 0.5843, 0.5041, 0.1119], ["O", 0.4121, 0.4218, 0.8412], ["Hf", 0.221, 0.39, 0.7891], ["Zr", 0.739, 0.2261, 0.9687], ["O", 0.9307, 0.5965, 0.4741], ["O", 0.7052, 0.925, 0.7866], ["O", 0.8277, 0.0592, 0.5896], ["O", 0.2829, 0.9321, 0.381], ["Zr", 0.5568, 0.6202, 0.5046], ["O", 0.321, 0.197, 0.398], ["Zr", 0.5622, 0.3539, 0.7434], ["Hf", 0.1871, 0.0158, 0.2316], ["Zr", 0.9322, 0.0449, 0.4345], ["Hf", 0.3571, 0.8662, 0.961], ["O", 0.4819, 0.4785, 0.6026], ["O", 0.8348, 0.7101, 0.2499], ["O", 0.2767, 0.8639, 0.1436], ["O", 0.8966, 0.4788, 0.0904], ["Hf", 0.3912, 0.3525, 0.489], ["O", 0.0918, 0.0239, 0.0591], ["O", 0.7332, 0.0424, 0.0206], ["Zr", 0.0753, 0.8068, 0.0554], ["Zr", 0.9191, 0.323, 0.2179], ["O", 0.6347, 0.3782, 0.441]]}, "run_times": ["r²SCAN and HSE06 on the channel's crystal in our DFT code (8 atoms): 46 s on 16 vCPUs (Intel Xeon).", "melt, quench and vibrations of the glass with PET-MAD, 6 runs (99 atoms): 1,718 to 1,877 s each on 4 vCPUs (AMD EPYC).", "r²SCAN relaxation of the glass in our DFT code, 6 runs (99 atoms): 141 to 843 s each on 16 vCPUs (AMD EPYC, Intel Xeon).", "levels of the glass in our DFT code, once with HSE06 and twice with dielectric-dependent PBE0, 6 runs (99 atoms): 269 to 452 s each on 16 vCPUs (AMD EPYC).", "melt and quench of the insulator on the channel with PET-MAD, 10 runs (226 atoms): 507 to 1,978 s each on 16 vCPUs (AMD EPYC, Intel Xeon).", "r²SCAN relaxation of the stack in our DFT code, 10 runs (226 atoms): 268 to 491 s each on 16 vCPUs (AMD EPYC, Intel Xeon)."]}